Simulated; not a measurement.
{"material": "amorphous Si₆₇Zr₁₇Al₉Mg₇ oxynitride with 28% N", "nominal_atomic_percent": {"Al": 3.39, "Mg": 2.64, "N": 17.45, "O": 44.87, "Si": 25.25, "Zr": 6.41}, "how_its_cells_were_made": "The learned potential PET-MAD-S 1.6 cooled 6 melts of about 100 atoms (starting temperature 3700 to 4500 K) at 81 to 99 K/ps, with its pressure corrected to DFT's, to 45% of their starting temperature, and then to 300 K in a few ps. VASP, in r²SCAN+rVV10 without spin, then relaxed each glass's atoms and volume at 0 K. Springs kept the hot anions from pairing. So fast a quench leaves more disorder than a real glass has, and the composition may really crystallise or unmix.", "cells": 6, "density": {"method": "The volume that VASP's r²SCAN+rVV10 gave after the learned potential's quench.", "known_error": "It was 4% from the measured density (root mean square) in 45 oxide glasses and dense films.", "g_per_cm3": 3.23}, "thermal_conductivity": {"method": "Calculated by the harmonic theory of Allen and Feldman, in r²SCAN+rVV10 without spin, by our plane-wave PAW DFT code. That relaxed each cell's atoms again at its volume, to 0.003 eV/Å, and found its force constants by perturbation theory, at 500 eV and Γ. They were interpolated to 4×4×4 wavevectors, with the long-ranged forces of the Born charges. A mode's diffusivity sums its couplings to the others by the heat flux, and we gave that sum's delta function a Gaussian's standard deviation of 1.4 to 1.6 meV, which is four spacings of the lower half of the modes. The modes have Bose–Einstein statistics, and the structure is frozen at every temperature. Anharmonicity, the long free paths of sound waves, any electrons' heat and a film's interfaces are left out.", "known_error": "It usually reads low, and it failed its check on films. For about 55 bulk oxide glasses at room temperature, it gave a median 0.8 of the measured value, and 0.65 to 1.1 for eight in ten. About a quarter of those were measured as diffusivities, which we multiplied by our own heat capacities. For 19 oxide and nitride films the median was 0.8 too, but that range was 0.5 to 1.6, and it predicted the changes between one laboratory's films no better than assuming none. In–Zn and In–Ga–Zn oxides read 0.45 to 0.75, and no oxide of Hf or Zr could be checked. Other temperatures are nearly unchecked, and the cold values can be much lower still, as Si₃N₄'s was at 100 K.", "numerical_tests": "In tests on three to fourteen oxide cells each, other k-points, a higher cutoff or HSE06 moved the value at 300 K by under 2%. Twice the atoms moved Al₂O₃'s by 2%, and SiO₂'s by −1 ± 8%. VASP's force constants, with our own sum, agreed within 3% in two cells.", "at_300_k_w_per_m_k": 0.94, "its_standard_error_over_the_cells": 0.02, "by_cell_at_300_k_w_per_m_k": {"1": 0.936, "2": 0.927, "3": 0.969, "4": 0.886, "5": 1.0, "6": 0.917}, "thermal_diffusivity_at_300_k_mm2_per_s": 0.453, "by_temperature_w_per_m_k": {"100 K": 0.425, "150 K": 0.618, "200 K": 0.758, "250 K": 0.862, "300 K": 0.94, "400 K": 1.05, "500 K": 1.11, "600 K": 1.15}}, "minimum_thermal_conductivity": {"method": "Cahill and Pohl's formula, for comparison, with the speeds of sound from Voigt's averages of VASP's r²SCAN+rVV10 elastic constants. For those a learned potential proposed how the ions follow a strain.", "known_error": "For about 75 oxides and nitrides, the value at 300 K was a median 1.0 times the measured one, and 0.7 to 1.6 for eight in ten. Such cells' Young's moduli average about a fifth under the measured ones, so the speeds are probably a tenth low.", "longitudinal_and_transverse_speeds_km_per_s": [6.7, 3.86], "at_300_k_w_per_m_k": 1.2, "at_high_temperature_w_per_m_k": 1.5}, "thermodynamics": {"method": "Our harmonic sums over the same r²SCAN+rVV10 modes of our DFT code, at constant volume.", "known_error": "They weren't checked against measurements. They leave out anharmonicity, expansion, the glass transition and the configurational entropy.", "heat_capacity_j_per_g_k": {"100 K": 0.21, "150 K": 0.347, "200 K": 0.465, "250 K": 0.562, "300 K": 0.642, "400 K": 0.759, "500 K": 0.835, "600 K": 0.885}, "vibrational_entropy_at_300_k_j_per_k_and_mole_of_atoms": 13.8, "zero_point_energy_mev_per_atom": 97.2}, "vibrations": {"method": "Our sums over the same harmonic r²SCAN+rVV10 modes and Allen–Feldman diffusivities of our DFT code, with the cells pooled. A participation ratio is 1 where all atoms share a mode's energy equally.", "known_error": "They weren't checked against measurements. In four cells of various glasses, VASP's wavenumbers agreed within about 5 cm⁻¹ (root mean square). So small a cell describes the lowest band poorly, and overstates a localised mode's participation ratio.", "columns": ["per cent of the modes", "their mean diffusivity in mm²/s", "per cent of the conductivity at 300 K", "their mean participation ratio at Γ", "per cent of the infrared intensity at Γ, by the Born charges of every cell"], "by_wavenumber_per_cm": {"0 to 100": [3.9, 0.989, 13.4, 0.28, 0.3], "100 to 200": [12.1, 0.634, 26.0, 0.38, 1.5], "200 to 300": [13.8, 0.502, 21.8, 0.44, 3.4], "300 to 400": [13.3, 0.408, 15.4, 0.45, 6.2], "400 to 500": [12.0, 0.348, 10.3, 0.43, 10.0], "500 to 600": [8.7, 0.285, 5.1, 0.36, 7.6], "600 to 700": [7.1, 0.231, 2.7, 0.29, 7.9], "700 to 800": [6.1, 0.203, 1.7, 0.25, 8.9], "800 to 900": [6.4, 0.165, 1.1, 0.18, 16.7], "900 to 1000": [6.8, 0.211, 1.1, 0.17, 17.5], "1000 to 1100": [6.1, 0.243, 0.9, 0.17, 13.8], "1100 to 1200": [3.5, 0.226, 0.4, 0.1, 5.7], "1200 to 1300": [0.4, 0.148, 0.0, 0.04, 0.5]}}, "dielectric_response": {"method": "Perturbation theory in r²SCAN+rVV10 by our DFT code, on a shifted 2×2×2 mesh, with the ions' part from the harmonic modes at Γ. One soft mode can dominate that part in a cell, so these are medians over every cell.", "known_error": "These weren't themselves checked against measurements. In 356 oxide cells both constants were a median 2% above those of a method in VASP, whose static constant erred by about 25% against measured oxides. That one was 1.6 to 1.8 times too high for five of nine films with much La or Zr, and only 0.4 to 0.6 of the four highest measured constants, those of Nb₂O₅, SrTa₂O₆, LaLuO₃ and a bismuth borate.", "electronic_dielectric_constant": 3.26, "static_dielectric_constant": 8.51, "mean_born_charges_e": {"Al": 2.84, "Mg": 2.1, "N": -2.28, "O": -1.98, "Si": 3.32, "Zr": 4.55}}, "run_times": ["r²SCAN+rVV10 relaxation, perturbation theory with a field and Allen–Feldman sums in our DFT code, 6 runs (98 to 104 atoms): 341 to 500 s each on 16 vCPUs (AMD EPYC)."]}